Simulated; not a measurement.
{"formula": "Ag2ZnSnS4", "space_group": "I-42m", "property": "point defect", "of": {"defect": "Zn vacancy"}, "method": {"name": "HSE06 supercell at one k-point, with the atoms held where r²SCAN left them after a search in PBEsol, and corrected for its size", "program": "VASP 6.6.1, with our DFT code for the band gap and the permittivities, and pydefect 0.10.1 for the correction", "known_error": "This sort of defect wasn't checked systematically, but donors' levels deeper than 0.1 eV were 0.3 eV from measured ones on average, and anion vacancies' 0.5 eV."}, "notes": ["Charges from +2 to −2 were calculated, in a supercell of 48 atoms whose images lie 10.6 Å apart. There, at one mean-value k-point, away from Γ, VASP relaxed 25 defect structures with PBEsol, and then, with r²SCAN, the best at each charge that the defect held. A relaxation stops, often at its first step in the second functional, once it is predicted to gain under 4 meV more in the first or 8 meV in the second, and that gain is counted. One that runs out of steps may have up to 50 meV left. The size correction (after Kumagai and Oba) uses a static permittivity of 8.8 to 10.3 by axis.", "At a charge of 0 or above, the vacancy's holes can bond the anions around it in many ways. So further starting structures brought those anions together, or moved one towards the empty site. The most promising new structures, if any, were also relaxed in r²SCAN, and count where it finds them clearly lower. A still lower one isn't ruled out.", "Only the nearest neighbours are listed, so longer bonds may be left out.", "The remaining notes are on the crystal's structure and ground state.", "A real form can lie above another if it is made at high pressure or temperature. DFT can also misrank two forms, as r²SCAN puts rutile above anatase, and hcp Co above bcc.", "r²SCAN puts Cu's and Ag's filled d levels too high, so such a compound's gap is typically 0.6 to 1.1 eV too narrow, and can close."], "caution": "Some of these results are doubtful; see the notes after them.", "structure": {"cell": {"a": 5.482, "c": 12.202}, "sites": [["Ag", "4d", 0, 0.5, 0.25], ["Zn", "2a", 0, 0, 0], ["Sn", "2b", 0, 0, 0.5], ["S", "8i", 0.2442, 0.2442, 0.1145]], "relaxed_in": "r²SCAN", "starting_structure": "a calculated one from the Materials Project"}, "values": {"host_band_gap_eV": 1.34, "stable_charges": null, "transition_levels": [{"charges": "+1/0", "above_valence_band_eV": 0.04, "below_conduction_band_eV": 1.3}, {"charges": "0/-2", "above_valence_band_eV": null, "below_conduction_band_eV": null}]}, "ground_state": {"method": "r²SCAN", "program": "our DFT code", "energy_above_hull_meV_per_atom": 20, "magnetic_order": "none"}, "notes_on_the_results": {"notes": ["VASP then ran HSE06 on four of the defect's structures and on the perfect cell, with the atoms held. Those are the states that were stable in r²SCAN or might become so, and the hybrid hasn't tested any other charge. The valence-band top is the perfect cell's highest level, moved by r²SCAN's step from its k-point to the true top, and the gap of 1.3 eV is HSE06's by our DFT code. These values leave out spin–orbit coupling, which narrows the ground state's gap by 0.02 eV.", "A hybrid can put a charge's structures and spins in another order than r²SCAN does, and tends to favour bonds between anions. So any other one that r²SCAN had relaxed was to be repeated too, if by r²SCAN's differences of energy it would come within 0.2 eV of being stable in HSE06, within 0.5 eV at a charge that HSE06 hadn't yet run, or within 0.8 eV where it has more such bonds than r²SCAN's choice. That added two runs, at a charge of 0. For the charge of 0, a state with one more such bond and no unpaired electron lies 0.40 eV below the first one that HSE06 ran, and takes its place. r²SCAN had put it 0.33 eV above its own choice.", "The level (+1/0) lies 0.04 eV above the valence-band top and 1.30 eV below the conduction-band bottom.", "At a charge of −2, its 4 nearest S (at first 2.35 Å away) move about 0.05 Å inwards. At a charge of 0, its 4 nearest S (at first 2.35 Å away) move by up to 0.6 Å inwards, and two S have formed a bond of 2.06 Å. At a charge of +1, with one unpaired electron and 70% of the atoms' spin on three S and two Ag, one S atom nearby moves 1.1 Å towards the site, and then has 1 S at 2.05 Å, while one other S atom moves 0.7 Å towards the site.", "The study in r²SCAN has these doubts, which the hybrid hasn't tested. With the Fermi level at the conduction-band bottom, Ag on Zn's site and a distant vacancy of Ag together cost 0.7 eV less, so there this vacancy may turn into such a pair.", "The level (+1/0) lies so near the valence-band top that the charge +1 may not be stable.", "Separate calculations, on this crystal or similar ones, suggest that, at a charge of −1 or −2, the vacancy may have a lower structure than this search found, in which an atom of another element has left its own site for the empty one. So the values that this is estimated to change most aren't given, and others may be off by some tenths of an eV. The other values and notes are for the structures that were found, which may persist behind a barrier that wasn't calculated.", "The remaining notes are on the crystal's structure and ground state.", "The crystal lies 20 meV per atom above another structure of this formula, one from Alexandria in space group I-4."]}, "run_times": {"this_property": ["Our DFT code, HSE06 single point with band energies (8 atoms, 75 k-points, bands at 1 k-point): 33 s on 16 vCPUs (AMD EPYC).", "Our DFT code, r²SCAN single point with band energies (8 atoms, 147 k-points, bands at 4 k-points): 6 s on 4 vCPUs (AMD EPYC).", "Our DFT code, r²SCAN DFPT Γ-point phonons, permittivity and Born charges with their ground state (8 atoms, 200 k-points, 600-point k-mesh for the density and further k-points of its own for the field's response): 5.3 min on 4 vCPUs (Intel Xeon 6975P-C).", "pydefect, finite-size charge corrections, 28 runs: 2 to 3 s each on 4 vCPUs (AMD EPYC), summing to 73 s.", "Its runs, timed or not, include those on the perfect crystal, and the semilocal search for the defect's structures."]}}